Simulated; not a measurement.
{"formula": "Er6Zn23", "space_group": "Fm-3m", "property": "optical response and colour of a metal", "method": {"name": "r²SCAN", "program": "our DFT code", "known_error": "In our tests on 21 metals, its reflectance near 633 nm missed the measured one by 4 percentage points in the median, but by 19 to 28 in copper, TiN and AuAl₂, and in an earlier test by 38 in VN."}, "notes": ["The spectrum is that of independent particles, without local fields or spin–orbit coupling. The free electrons' damping isn't calculated, but taken as 0.1 eV. The transitions between bands are smeared by 0.1 eV, and their lifetimes, which would smooth peaks and dips, are left out.", "A reflectance is a flat surface's at normal incidence, and the colour is that of its mirror reflection in daylight. They and ε are means over polarisations. The film is free-standing and has that mean ε, and the sunlight is AM1.5G. The sphere is far smaller than the wavelength, and a value for a range is a mean over photon energy. The dip is the lowest clear local minimum from 390 to 750 nm, and its place is only rough.", "The 4f electrons of Er are held in the core, so every transition from or to them is missing.", "The lowest plasmon is taken as the first energy at which ε₁ rises through zero with an ε₂ under 2, or under 5 if that zero is sharp. The strongest peak of energy loss can lie far higher. Over 8 eV ε₁ often grazes zero, so the plasmon can be many eV wide, and another zero could have counted. Its energy hasn't been tested against measurement.", "The remaining notes are on the crystal's structure and ground state.", "Er is calculated as trivalent, with its 4f electrons held in the core, so their moment and levels are left out. Its PAW file is pslibrary's, regenerated with an added f projector that was set by agreement with VASP."], "values": {"unscreened_plasma_energy_of_free_electrons_eV": 3.37, "lowest_plasmon_eV": 13.01, "interband_onset_eV": null, "reflectance_percent": {"450 nm": 59, "550 nm": 60, "633 nm": 61, "650 nm": 61}, "permittivity_at_633_nm": {"ε1": -4.9, "ε2": 25}, "dip_in_reflectance": {"wavelength_nm": 480, "reflectance_percent": 56}, "interband_ε2": {"0.5 eV": 56, "0.75 eV": 46, "1 eV": 46, "1.25 eV": 43, "1.5 eV": 41, "2 eV": 24, "3 eV": 17, "5 eV": 5.8}, "plasmonic_quality_−ε1/ε2_at_633_nm": 0.2, "colour_CIELAB": {"L*": 82, "a*": 0, "b*": 1, "C*": 1}, "sunlight_absorbed_by_an_opaque_piece_percent": 37, "daylight_through_a_10_nm_film_percent": 18, "absorption_of_a_small_sphere_in_water_um2_per_um3": {"400 to 700 nm": 12, "700 to 1350 nm": 3.6}, "mean_interband_ε2_from_800_to_2500_nm": 46}, "structure": {"cell": {"a": 12.467}, "sites": [["Er", "24e", 0.2938, 0, 0], ["Zn", "4a", 0, 0, 0], ["Zn", "24d", 0, 0.25, 0.25], ["Zn", "32f", 0.1231, 0.1231, 0.1231], ["Zn", "32f", 0.3285, 0.3285, 0.3285]], "relaxed_in": "r²SCAN", "starting_structure": "a measured one from the Crystallography Open Database"}, "ground_state": {"method": "r²SCAN", "program": "our DFT code", "energy_above_hull_meV_per_atom": 15, "magnetic_order_without_4f_moments": "none"}, "notes_on_the_results": {"notes": ["The mean ε₁ first rises through zero at 0.70 eV, but with an ε₂ of 50 that is too damped to count as a plasmon. The lowest zero that is sharp, or has little loss, is the plasmon at 13.01 eV.", "The mean ε₂ of the transitions between bands is already over 1 at 0.3 eV, the lowest energy that is looked at, so no onset is given. A clear window, in which it stays under 1 just above the plasmon, is looked for only where the plasmon lies under 5 eV.", "The absorption of a small sphere of it in water has no strong, clear peak between 0.5 and 5 eV, but rises to 74 μm² per μm³ by 5 eV. The sphere's plasmon needs ε₁ near −3.5 and a small ε₂."]}, "run_times": {"this_property": ["Our DFT code, r²SCAN single point with independent-particle optics (29 atoms, 5×5×5 k-mesh, 345 bands, k·p interpolation between the k-points): 3.0 min on 4 vCPUs (AMD EPYC)."]}}